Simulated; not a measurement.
{"film": "Pt", "face": "Pt(111)", "precursor": "Pt(MeCp)(CH3)3", "co_reactants": ["O2", "CH3OH"], "abbreviations": {"MeCpH": "1-methylcyclopentadiene, C6H8", "MeCp": "methylcyclopentadienyl, C6H7"}, "about": "A calculated cycle of thermal atomic layer deposition (ALD), in growth on one face of the film itself, so it says nothing of nucleation on another material. Its values are calculated, and use a measurement only where they say so. The precursor and the process may never have been tried, and volatility wasn't calculated. * marks an adsorbed species, (g) a gas and (s) a solid. Formulas show which atoms are joined, and no multiple bonds.", "caveat": "In rev-vdW-DF2's tests of this slab with Cl, CO and an adatom, a finer k-mesh than the energies' moved an energy of adsorption by up to 0.02 eV (1.5%), a wider cell (where the site was the same) by 0.03 eV (1.7%), and more held layers by 0.04 eV (2.7%), where the percentages are of those energies' mean size.", "series": ["Thermal ALD on Pt(111) with O2 and then CH3OH, in which the metal's precursor changes", "Thermal ALD on Pt(111) from Pt(MeCp)(CH3)3, in which the co-reactant changes", "Thermal ALD from Pt(MeCp)(CH3)3 and O2 and then CH3OH, in which the film or its face changes"], "conditions": "Pt(MeCp)(CH3)3 at 10 Pa for 2 s, then O2 at 100 Pa for 10 s, then CH3OH at 100 Pa for 10 s, each followed by 5 s in vacuum.", "method": {"slab": "The slab was cut from the crystal at rev-vdW-DF2's lattice (a = 3.954 Å), and is 6.8 Å thick, with its lowest 50% of atoms held.", "dft": "Plane-wave PAW DFT in our DFT code. Each adsorbed fragment and each step was calculated alone on a slab about 11 to 14 Å wide. Learned potentials proposed poses and paths, and rev-vdW-DF2 gave the structures and the adsorbates' harmonic vibrations. r²SCAN+rVV10, optB88-vdW and RPBE are single points on those. optB88-vdW is close kin to rev-vdW-DF2, so their agreement shows little. RPBE has no dispersion, and can leave a molecule unbound on those structures, which acts as a false barrier to its landing, so its kinetics means little for bulky precursors.", "network": "The steps were listed by rule: the loss of each ligand, the scissions of small fragments, chosen transfers of H and of ligands, and the ways to volatile products. A step outside that list may be faster. A metal complex or silane that any of our cycles doses is taken only in the pose in which it lands, even where a step makes it on the face. Some have a form that is lower by 0.2 to about 2 eV, so such a step can be far too slow. A larger ligand breaks down only by the one or two routes that a rough search with the learned potential PET-MAD found easiest, and takes H in one order. That choice matters: for one Ru precursor, adding other cycles' carbon fragments cut the growth 7 to 600 times, and the precursor's own deposition thousands of times.", "rates": "Harmonic transition-state theory, on the adsorbates' own modes less a saddle's lowest, with those under 50 cm⁻¹ raised to that, and ideal gases with their full entropy. There's no tunnelling, and equivalent paths count once. Diffusion and a molecule's landing in its adsorbed state are assumed to have no barrier. An atom joins or leaves a solid, with no barrier, as a bare adatom. On a flat face a lone one usually lies well above the solid, so the last ligand may leave more easily at a real step or island. A metal atom can also do so with one of the face's O, as at a kink, and in a further run with one halogen. Either can give etching, which may or may not be real. Where DFT's layers of a compound film's own elements, or of Al or Zn, gather into islands, atoms also pass straight between those and the solids, which can speed etching as well as growth, though a step's values are a lone adatom's. Other atoms first have to leave theirs.", "simulation": "Our own mean-field rate equations, with 15 sites a nm² and nothing fitted to measurements, ran from the clean face for up to 100 cycles. Residues can go on building up for thousands, so even a growth that isn't marked as still changing may later fall, or stop. By-products never return, one with a metal, Si or B but no C or H leaves no faster than its vapour pressure in that functional allows (where it isn't also a reactant, and the calculated solids and 100 Pa of O2 can make it up; RPBE's is often many powers of ten above the others', and can give false etching), and the face keeps its structure. In a cycle, residues stay on top and block the face, and a solid that their chemical potentials favour is only noted. The precursor was also run by itself, on the steps that all its cycles on this face share, and once more with its metal's carbides, nitrides, oxides and phosphides free to grow and one atomic layer of the film within reach. Any carbon of its own can also become graphite, with no barrier, in a third such run, and in no other. In those three its own O, and its N except on a nitride, are crowded as its other fragments are. No other solid has a surface of its own, so the model can miss the growth of an oxide that ends a real window. The cycles ended sooner only where they repeated exactly, or were very slow to integrate. Any others are marked as still changing if their deposit varied by over 5% plus 0.005 atoms a nm² in the last 30, unless they swing. A swing's mean can depend on the time steps. Bare foreign adatoms that are under 1e-20 a site name no solid, unless the face also holds islands of them, or bare carbon chains.", "crowding": "A fragment's binding weakens as in DFT's layers of it, or of one with the same two or more atoms other than H, and steeply beyond the densest, which a small cell can make too sharp for a large ligand. Any other, and NH3, is raised by the layer's spreading pressure times its van der Waals footprint, and if it's volatile by at most its binding. Any attraction in DFT's layers is left out, unless single atoms gather into islands. A gas with a calculated vapour pressure counts as volatile above 1e-4 Pa, a sharp switch that can itself start or stop the growth. Only this cycle's own layers lend their curves, so another cycle on this face may crowd the same fragment differently. A molecule that may lie on top of the layer takes almost no room, so one that evaporates slowly can pile up past a layer. A metal complex's saddle is raised as its reactants are, and any other by the mean of its two sides. There are no hydrogen bonds between unlike species, so NH3 and H2O are hindered too much. In 5678 of our rev-vdW-DF2 calculations of a fragment or a saddle in a layer of another, made after this rule was chosen, the mean rise was 0.52 eV, and 0.80 eV by this rule, whose mean error was 0.50 eV (77% of the rises' mean size). 40% of those layers were of O, CO, Cl or F, and 75% on pure metals. A full layer can jam, since a step's products need their whole size in it, which can give a false lack of growth. Growth can be very sensitive to those sizes: making one residue 7% smaller cut one cycle's a hundredfold, and giving fragments that differ only in H their own sizes, in place of one, moved some onsets by over 200 K, in several functionals alike. The model also assumes that H crowds only H, that bare metal atoms crowd only each other, that a co-reactant's own O, N, halogen, Si, B, Al or Zn species crowd only each other (but for O beside a halide or oxide precursor), and that all the rest crowd each other. In DFT's layers those groups do crowd each other. The assumption stands in for a real layer's defects and for reactions on top of it, so the groups' amounts can add up to more than a real face holds. One further run has a single group. Where a layer was calculated in two cells, and its lone fragment binds more strongly in the wider one than in the narrower, that gain is left out, as is any smaller repulsion."}, "checks_against_measurements": ["This model missed our pass mark against published processes (70% of each outcome right, and temperatures within 50 K, better than guessing their median and 75% in order). So did an earlier version, whose cases guided its changes. It ran at its own doses, on flat faces, and is fitted to no case, but wasn't built blind to any. Growth counted, self-limited or not, at any temperature that the paper tried, unless one foreign solid stayed favoured. The figures are rev-vdW-DF2's. Its new cases are too few for a pass. Of 6 processes that grew the metal, it grew it in 3, but all of those are just old cases with one more dose. In 6 that grew an oxide or a nitride, it grew no metal, but nothing else either. For 7 precursors, its temperatures of decomposition were a mean 219 K from the published ones (42% of the absolute temperature; +162 K with its sign), or 120 K (23%; +40 K) if their carbon can become graphite, against 85 K for guessing their median. Many of the published ones are only upper bounds, and one is disputed. On the old cases, which are no test of the changes, it grew the metal in 19 of the 24 that did (RPBE in 4, and rev-vdW-DF2 in 2 if every adsorbate crowds every other), and wrongly in 3 of the 11 that didn't. It was off by 78 K (16%; +58 K) in 18 lowest reported temperatures of growth, against 47 K for guessing, and by 267 K (50%; +255 K) in 8 of decomposition, or 126 K (24%; +37 K) with graphite, against 86 K. Temperatures outside 50 to 650 °C count as those ends, and without graphite 9 of the 15 precursors didn't decompose below 650 °C. Most of the processes that grew the metal burn the ligands of Ru, Rh or Ir, and none confirms the model's growth from a chloride, or of a silicide or an aluminide.", "The model also missed our pass mark on published processes for Co, Cu, Ni, Pt, W and four nitrides, with no silicide or aluminide among them. They were listed beforehand, but the model was then changed after runs on closely related cycles, and a few weren't calculated. In rev-vdW-DF2 it grew the metal in 13 of 15 that did (7 if every adsorbate crowds every other, and 4 in RPBE), though two of those were only a Cu precursor's own decomposition. The count stayed at 13 until more of nitrogen's steps were added, which made it 14, but that came after these results had been seen, so the gain is no test. It grew the metal in just 2 of 12 more that had been set aside as poorer tests. It grew a conducting nitride in 2 of 10 that did, and only from 450 °C. Of 28 that gave an oxide, another nitride or nothing, it wrongly grew the conductor in 11 (4 with that crowding), and nothing in 14. With O₂ or O₃ as the only co-reactant, all 12 processes of Co, Cu, Ni and W really gave oxides, but it gave the metal in 7. It was off by a mean 122 K (23% of the absolute temperature; +89 K with its sign) in 11 lowest reported temperatures of growth, most of all on the nitrides, against 79 K for guessing their median. In 11 temperatures of decomposition, many only bounds and none on Cu or Ni, it was off by 264 K (51%; +264 K), or 135 K (26%; +84 K) with graphite, against 66 K. Those figures count as 650 °C the 2 that didn't grow below that, and the 7 that didn't decompose (1 with graphite).", "Against the tabulated enthalpies of 26 whole reactions of 12 precursors (halides, carbonyls and RuO₄), for each molecule of precursor, the mean absolute error was 1.57 eV (47% of the mean size) in rev-vdW-DF2, 1.59 (47%) in r²SCAN+rVV10, 1.94 (57%) in optB88-vdW and 1.76 (52%) in RPBE. Every one was too far uphill in every method, so the methods' spread doesn't show this error. VASP repeated three of them in all but RPBE, and was a further 0.05 to 0.36 eV uphill (2% to 13% of the error). In rev-vdW-DF2, 93 differences between them of over 0.3 eV (5.1 on average) were 15% off, and 95% had the right sign. So rev-vdW-DF2 missed our pass mark (0.5 eV and 15%). For 3 that burn two precursors' ligands, the mean absolute error was 5.53 eV (8.9% of the mean size) in rev-vdW-DF2, 4.46 (7.1%) in r²SCAN+rVV10, 5.67 (9.1%) in optB88-vdW and 4.88 (7.8%) in RPBE. So rev-vdW-DF2 missed our pass mark (the same).", "Against 15 barriers of small molecules on Ru, Rh, Ir and NiAl, derived from measurements (three are those of functionals that match molecular beams, one of them RPBE), the mean absolute error was 0.41 eV (46% of the mean size) in rev-vdW-DF2, 0.50 (55%) in r²SCAN+rVV10, 0.35 (39%) in optB88-vdW and 0.16 (18%) in RPBE. On average rev-vdW-DF2 put the 7 from the gas 0.56 eV (77%) too low, the 5 splittings on the surface 0.29 eV (31%) too low and the 3 recombinations 0.28 eV (22%) too high. In rev-vdW-DF2, 29 differences between them of over 0.2 eV (0.87 on average) were 58% off, and 86% had the right sign. So rev-vdW-DF2 missed our pass mark (0.2 eV and 25%, with differences under 50% off and 85% right in sign). RPBE met it. Trends between faces are barely tested. No measured case had a halogen, a precursor or a large ligand, or was on Mo or a silicide.", "Against 9 binding energies of H, O and small molecules on Ru, Rh and Ir, derived from measurements, the mean absolute error was 0.33 eV (29% of the mean size) in rev-vdW-DF2, 0.49 (43%) in r²SCAN+rVV10, 0.33 (29%) in optB88-vdW and 0.29 (25%) in RPBE. In rev-vdW-DF2, all of them were too strong. RPBE's error is mostly that of NH₃ and two alkanes, which it binds too weakly or not at all. In rev-vdW-DF2, 7 differences between them of over 0.2 eV (0.61 on average) were 25% off, and 100% had the right sign. So rev-vdW-DF2 missed our pass mark (0.2 eV and 25%, with differences under 50% off and 85% right in sign). Trends between faces are barely tested. No measured case had a halogen, a precursor or a large ligand, or was on Mo or a compound."], "this_network": {"fragments": 96, "steps": {"with a saddle": 166, "with no saddle on their lowest proposed path": 4, "with an estimated top": 5, "left out for want of a value": 1}, "layers": 11, "left_out": ["CH3OH* → CH3* + OH*"]}, "how_steps_are_given": "Each functional's list is the reaction energy and the barrier (electronic, in eV), and log10 of the rate constant per second at 200, 300 and 400 °C. All are for the bare face, and count from reactants that lie apart, so crowding changes them. A rate is the constant times each reactant's coverage, and a landing's is for one site at its dose's pressure. The bonds and the prefactor are rev-vdW-DF2's, and the prefactor goes with the electronic barrier at 300 °C. The lists of fastest steps rank only scissions, chosen transfers and desorption, and not additions or most other reverse steps, which may be faster.", "cycle": {"simulation": "rev-vdW-DF2's at 325 °C", "outcome": "self-limited growth", "its last cycle's balance for each Pt atom, to two figures, without traces but with side reactions, which an endless supply of gas can make huge": "Pt(MeCp)(CH3)3(g) + 1900 CH3OH(g) + 11 O2(g) → Pt(s) + 9.8 CO2(g) + 24 HCHO(g) + 1800 CO(g) + 3700 H2(g) + 0.3 CH4(g) + 3.2 H2O(g)", "route": "One closed route along that cycle's net flows, for one unit of Pt. Others run beside it, so its net reaction needn't be the balance. On balance this route takes up no CH3OH.", "net": {"reaction": "Pt(MeCp)(CH3)3(g) + 41/4 O2(g) → Pt(s) + 9 CO2(g) + 11/2 H2(g) + 5/2 H2O(g)", "electronic energy, and free energy at 200, 300 and 400 °C with each gas at 1 bar, in eV": {"rev-vdW-DF2": [-41.65, -45.22, -45.82, -46.44], "r²SCAN+rVV10": [-40.79, -44.36, -44.96, -45.58], "optB88-vdW": [-41.79, -45.35, -45.95, -46.57], "RPBE": [-40.96, -44.53, -45.13, -45.75]}, "agreement": "The functionals agree on the sign at 300 °C, where they differ by up to 0.99 eV, or 2% of its mean size.", "by_other_methods": {"about": "Enthalpy at 298 K, partly from measurement. The gases and the solid's free atoms are in each method, in Gaussians, with rev-vdW-DF2's vibrations. The atoms condense by their elements' measured enthalpies of sublimation (CRC Handbook, 2000), and a compound forms from its elements in rev-vdW-DF2. It has no spin–orbit coupling, whose lowering of a heavy atom would put deposition further downhill. No rate or simulation uses it. Against the tabulated enthalpies of 12 reductions of gaseous halides and oxides by H₂, the mean absolute error was 0.46 eV (20% of the mean size) in ωB97M-V, 0.55 (23%) in ωB97M(2) and 0.35 (15%) in CCSD(T). So ωB97M-V missed our pass mark (0.5 eV and 15%). On the 26 reactions by which the slabs' methods were checked, the mean absolute error was 0.72 eV (21% of the mean size) in ωB97M-V, 0.85 (25%) in ωB97M(2) and 0.32 (9.4%) in CCSD(T). On the 3 that burn ligands, the mean absolute error was 1.68 eV (2.7% of the mean size) in ωB97M-V, 1.68 (2.7%) in ωB97M(2) and 0.32 (2.1%) in CCSD(T) (on the 1 that gave a value). No scored case had Rh or Ir.", "enthalpy_at_25_°C_eV": {"CCSD(T)": -44.64, "ωB97M-V": -44.12, "ωB97M(2)": -43.92}}}, "doses": [{"dose": "Pt(MeCp)(CH3)3", "sum": "Pt(MeCp)(CH3)3(g) → Pt(s) + CCHCHCHC* + CCHCHC* + 11/2 H2(g)", "steps": [{"step": "Pt(MeCp)(CH3)3(g) → Pt(MeCp)(CH3)3*", "rev-vdW-DF2": [-1.46, 0.0, 3.7, 3.6, 3.6], "r²SCAN+rVV10": [-1.87, 0.0, 3.7, 3.6, 3.6], "optB88-vdW": [-1.49, 0.0, 3.7, 3.6, 3.6], "RPBE": [0.25, 0.25, -5.0, -4.4, -4.0]}, {"step": "Pt(MeCp)(CH3)3* → Pt(CH3)3* + (MeCp)*", "rev-vdW-DF2": [-2.26, 0.48, 8.1, 8.9, 9.5], "r²SCAN+rVV10": [-2.55, 0.44, 8.6, 9.3, 9.8], "optB88-vdW": [-2.19, 0.44, 8.6, 9.3, 9.8], "RPBE": [-1.66, 6.4, 7.5, 8.3], "bonds_at_the_saddle": "Pt–C 3.25 Å", "log10_prefactor": 13.1}, {"step": "(MeCp)* → cyclo[C(CH2)CHCHCHCH]* + H*", "rev-vdW-DF2": [-0.33, 0.77, 6.5, 7.7, 8.6], "r²SCAN+rVV10": [-0.47, 0.73, 6.9, 8.0, 8.8], "optB88-vdW": [-0.24, 0.86, 5.5, 6.9, 7.9], "RPBE": [-0.11, 0.94, 4.6, 6.1, 7.2], "bonds_at_the_saddle": "C–H 1.46 Å", "log10_prefactor": 14.4}, {"step": "cyclo[C(CH2)CHCHCHCH]* → cyclo[C(CH2)CCHCHCH]* + H*", "rev-vdW-DF2": [0.83, 1.46, -1.2, 1.3, 3.0], "r²SCAN+rVV10": [0.72, 1.42, -0.8, 1.6, 3.3], "optB88-vdW": [0.95, 1.58, -2.5, 0.2, 2.1], "RPBE": [0.94, 1.59, -2.6, 0.1, 2.0], "bonds_at_the_saddle": "C–H 1.69 Å", "log10_prefactor": 14.1}, {"step": "cyclo[C(CH2)CCHCHCH]* → cyclo[C(CH)CCHCHCH]* + H*", "rev-vdW-DF2": [0.31, 0.97, 4.6, 6.2, 7.4], "r²SCAN+rVV10": [0.28, 1.0, 4.3, 5.9, 7.1], "optB88-vdW": [0.33, 0.98, 4.4, 6.1, 7.2], "RPBE": [0.2, 0.88, 5.6, 7.0, 8.0], "bonds_at_the_saddle": "C–H 1.54 Å", "log10_prefactor": 14.7}, {"step": "cyclo[C(CH)CCHCHCH]* → CHCCHCHCHC*", "rev-vdW-DF2": [-0.51, 0.99, 3.4, 5.2, 6.5], "r²SCAN+rVV10": [-0.51, 1.03, 3.0, 4.9, 6.2], "optB88-vdW": [-0.55, 1.01, 3.2, 5.0, 6.3], "RPBE": [-0.69, 0.97, 3.6, 5.4, 6.6], "bonds_at_the_saddle": "C–C 2.02 Å", "log10_prefactor": 13.9}, {"step": "CHCCHCHCHC* → CCHCHCHC* + CH*", "rev-vdW-DF2": [-0.51, 1.11, 1.9, 3.9, 5.3], "r²SCAN+rVV10": [-0.69, 1.06, 2.4, 4.3, 5.6], "optB88-vdW": [-0.43, 1.19, 1.0, 3.2, 4.7], "RPBE": [-0.38, 1.2, 0.9, 3.1, 4.6], "bonds_at_the_saddle": "C–C 1.91 Å", "log10_prefactor": 13.6}, {"step": "Pt(CH3)3* → Pt(CH3)2* + CH3*", "rev-vdW-DF2": [-0.18, 0.66, 6.1, 7.2, 8.0], "r²SCAN+rVV10": [-0.26, 0.62, 6.6, 7.6, 8.3], "optB88-vdW": [-0.16, 0.71, 5.6, 6.8, 7.7], "RPBE": [-0.17, 0.88, 3.8, 5.3, 6.4], "bonds_at_the_saddle": "Pt–C 2.17 Å", "log10_prefactor": 13.0}, {"step": "Pt(CH3)2* → Pt(CH3)* + CH3*", "note": "Its lowest proposed path had no saddle. Any further barrier is the height of a pose on that path over the lowest one.", "rev-vdW-DF2": [-0.04, 0.41, 8.5, 9.1, 9.6], "r²SCAN+rVV10": [-0.14, 0.34, 9.2, 9.8, 10.2], "optB88-vdW": [-0.01, 0.45, 8.0, 8.8, 9.3], "RPBE": [0.06, 0.61, 6.4, 7.4, 8.2], "log10_prefactor": 12.8}, {"step": "Pt(CH3)* → Pt* + CH3*", "note": "Its lowest proposed path had no saddle. Any further barrier is the height of a pose on that path over the lowest one.", "rev-vdW-DF2": [0.22, 5.6, 6.7, 7.5], "r²SCAN+rVV10": [0.2, 5.6, 6.8, 7.6], "optB88-vdW": [0.18, 5.6, 6.8, 7.5], "RPBE": [0.38, 0.86, 3.3, 4.8, 5.9], "log10_prefactor": 12.4}, {"step": "CH3* → CH2* + H*", "times": "3", "rev-vdW-DF2": [0.09, 0.7, 5.6, 6.7, 7.5], "r²SCAN+rVV10": [-0.02, 0.63, 6.4, 7.3, 8.0], "optB88-vdW": [0.22, 0.83, 4.2, 5.6, 6.5], "RPBE": [0.28, 0.88, 3.7, 5.2, 6.2], "bonds_at_the_saddle": "C–H 1.54 Å", "log10_prefactor": 12.9}, {"step": "CH2* → CH* + H*", "times": "3", "rev-vdW-DF2": [-0.62, 0.18, 12.1, 12.3, 12.4], "r²SCAN+rVV10": [-0.77, 0.08, 13.0, 13.1, 13.1], "optB88-vdW": [-0.5, 0.28, 11.0, 11.3, 11.6], "RPBE": [-0.52, 0.27, 11.2, 11.5, 11.7], "bonds_at_the_saddle": "C–H 1.35 Å", "log10_prefactor": 13.9}, {"step": "CH* → C* + H*", "times": "2", "rev-vdW-DF2": [0.46, 1.2, 1.6, 3.6, 5.1], "r²SCAN+rVV10": [0.29, 1.1, 2.6, 4.5, 5.8], "optB88-vdW": [0.55, 1.3, 0.5, 2.8, 4.4], "RPBE": [0.61, 1.36, -0.1, 2.2, 3.9], "bonds_at_the_saddle": "C–H 1.54 Å", "log10_prefactor": 14.2}, {"step": "2 CH* → C2H2*", "note": "Its lowest proposed path had no saddle. Any further barrier is the height of a pose on that path over the lowest one.", "rev-vdW-DF2": [0.65, 1.58, -3.9, -0.9, 1.2], "r²SCAN+rVV10": [0.79, 1.68, -5.0, -1.8, 0.4], "optB88-vdW": [0.61, 1.58, -3.9, -0.9, 1.2], "RPBE": [0.66, 1.61, -4.2, -1.2, 0.9], "log10_prefactor": 13.0}, {"step": "C2H2* + C* → CHCHC*", "rev-vdW-DF2": [0.11, 1.41, -1.6, 1.0, 2.8], "r²SCAN+rVV10": [0.22, 1.59, -3.5, -0.6, 1.5], "optB88-vdW": [0.08, 1.36, -1.1, 1.4, 3.2], "RPBE": [0.05, 1.35, -0.9, 1.5, 3.3], "bonds_at_the_saddle": "C–C 2.11 Å", "log10_prefactor": 13.4}, {"step": "CHCHC* + C* → CCHCHC*", "rev-vdW-DF2": [-0.48, 1.35, -1.1, 1.4, 3.2], "r²SCAN+rVV10": [-0.31, 1.56, -3.3, -0.5, 1.5], "optB88-vdW": [-0.5, 1.33, -0.9, 1.5, 3.3], "RPBE": [-0.54, 1.31, -0.7, 1.7, 3.4], "bonds_at_the_saddle": "C–C 2.19 Å", "log10_prefactor": 13.3}, {"step": "2 H* → H2*, with no saddle by assumption", "times": "11/2", "note": "Many starts of H2* fell apart as they relaxed on the learned potential PET-MAD, so the simulation lets it split and rejoin with no saddle, beside any path that has one. DFT didn't test that.", "reaction_energy_eV": {"rev-vdW-DF2": 0.86, "r²SCAN+rVV10": 1.13, "optB88-vdW": 0.69, "RPBE": 0.65}}, {"step": "H2* → H2(g)", "times": "11/2", "rev-vdW-DF2": [0.06, 0.06, 11.6, 11.6, 11.5], "r²SCAN+rVV10": [0.08, 0.08, 11.4, 11.4, 11.3], "optB88-vdW": [0.07, 0.07, 11.5, 11.5, 11.4], "RPBE": [-0.04, 0.0, 12.7, 12.4, 12.3], "log10_prefactor": 12.1}, {"step": "Pt* → Pt(s)", "reaction_energy_eV": {"rev-vdW-DF2": -1.16, "r²SCAN+rVV10": -1.13, "optB88-vdW": -1.11, "RPBE": -1.03}}]}, {"dose": "O2", "sum": "CCHCHCHC* + CCHCHC* + 41/4 O2(g) → 9 CO2(g) + 5/2 H2O(g)", "steps": [{"step": "O2(g) → O2*", "times": "41/4", "rev-vdW-DF2": [-0.86, 0.0, 5.2, 5.1, 5.1], "r²SCAN+rVV10": [-0.94, 0.0, 5.2, 5.1, 5.1], "optB88-vdW": [-0.85, 0.0, 5.2, 5.1, 5.1], "RPBE": [-0.02, 0.0, 1.0, 1.2, 1.3]}, {"step": "O2* → 2 O*", "times": "41/4", "rev-vdW-DF2": [-1.83, 0.33, 9.8, 10.4, 10.8], "r²SCAN+rVV10": [-2.08, 0.36, 9.6, 10.2, 10.7], "optB88-vdW": [-1.83, 0.32, 9.9, 10.5, 10.9], "RPBE": [-1.62, 0.35, 9.6, 10.3, 10.7], "bonds_at_the_saddle": "O–O 2.05 Å", "log10_prefactor": 13.4}, {"step": "CCHCHCHC* + O* → CCHCHCHCO*", "rev-vdW-DF2": [-0.6, 1.66, -4.6, -1.5, 0.7], "r²SCAN+rVV10": [-0.52, 1.86, -6.7, -3.3, -0.8], "optB88-vdW": [-0.57, 1.63, -4.3, -1.3, 0.9], "RPBE": [-0.7, 1.58, -3.7, -0.8, 1.3], "bonds_at_the_saddle": "C–O 1.90 Å", "log10_prefactor": 13.1}, {"step": "CCHCHCHCO* → CHCHCHC* + CO*", "rev-vdW-DF2": [-0.48, 0.55, 8.4, 9.4, 10.1], "r²SCAN+rVV10": [-0.53, 0.68, 7.1, 8.3, 9.2], "optB88-vdW": [-0.52, 0.42, 9.8, 10.6, 11.1], "RPBE": [-0.6, 0.33, 10.8, 11.4, 11.8], "bonds_at_the_saddle": "C–C 2.06 Å", "log10_prefactor": 14.3}, {"step": "CHCHCHC* → CCHCHC* + H*", "rev-vdW-DF2": [-0.17, 0.46, 9.1, 9.7, 10.2], "r²SCAN+rVV10": [-0.39, 0.29, 10.9, 11.2, 11.5], "optB88-vdW": [0.06, 0.71, 6.5, 7.6, 8.4], "RPBE": [0.11, 0.77, 5.8, 7.1, 7.9], "bonds_at_the_saddle": "C–H 1.51 Å", "log10_prefactor": 13.8}, {"step": "CCHCHC* + O* → CCHCHCO*", "times": "2", "rev-vdW-DF2": [-0.78, 1.65, -3.8, -0.8, 1.4], "r²SCAN+rVV10": [-0.42, 2.03, -7.9, -4.1, -1.5], "optB88-vdW": [-1.03, 1.51, -2.3, 0.4, 2.4], "RPBE": [-1.4, 1.39, -1.1, 1.5, 3.3], "bonds_at_the_saddle": "C–O 1.97 Å", "log10_prefactor": 13.7}, {"step": "CCHCHCO* → CHCHC* + CO*", "times": "2", "rev-vdW-DF2": [-0.48, 0.82, 4.9, 6.4, 7.4], "r²SCAN+rVV10": [-0.74, 0.72, 6.0, 7.2, 8.1], "optB88-vdW": [-0.28, 0.94, 3.6, 5.3, 6.4], "RPBE": [-0.19, 1.04, 2.6, 4.4, 5.7], "bonds_at_the_saddle": "C–C 2.10 Å", "log10_prefactor": 13.6}, {"step": "CHCHC* + O* → CCHCHO*", "times": "2", "rev-vdW-DF2": [-0.84, 1.17, 0.9, 3.1, 4.6], "r²SCAN+rVV10": [-0.65, 1.36, -1.1, 1.4, 3.1], "optB88-vdW": [-0.93, 1.13, 1.3, 3.4, 4.8], "RPBE": [-1.1, 1.12, 1.4, 3.5, 4.9], "bonds_at_the_saddle": "C–O 2.51 Å", "log10_prefactor": 13.3}, {"step": "CCHCHO* → CCHCO* + H*", "times": "2", "rev-vdW-DF2": [-0.35, 0.56, 8.8, 9.7, 10.3], "r²SCAN+rVV10": [-0.41, 0.59, 8.6, 9.4, 10.1], "optB88-vdW": [-0.26, 8.0, 9.0, 9.7], "RPBE": [-0.38, 0.51, 9.4, 10.2, 10.7], "bonds_at_the_saddle": "C–H 1.50 Å", "log10_prefactor": 14.6}, {"step": "CCHCO* → CHC* + CO*", "times": "2", "rev-vdW-DF2": [0.0, 0.87, 5.2, 6.7, 7.8], "r²SCAN+rVV10": [-0.14, 0.86, 5.3, 6.8, 7.9], "optB88-vdW": [0.07, 0.85, 5.3, 6.9, 7.9], "RPBE": [0.09, 0.89, 5.0, 6.6, 7.7], "bonds_at_the_saddle": "C–C 2.21 Å", "log10_prefactor": 14.4}, {"step": "CHC* → CH* + C*", "times": "2", "rev-vdW-DF2": [-0.85, 0.67, 5.3, 6.5, 7.4], "r²SCAN+rVV10": [-1.0, 0.57, 6.3, 7.4, 8.1], "optB88-vdW": [-0.84, 4.4, 5.8, 6.7], "RPBE": [-0.84, 0.81, 3.9, 5.3, 6.4], "bonds_at_the_saddle": "C–C 1.52 Å", "log10_prefactor": 12.4}, {"step": "CH* → C* + H*", "times": "2", "values": "as above"}, {"step": "CO* + O* → CO2*", "times": "9", "rev-vdW-DF2": [-0.09, 1.02, 2.1, 4.0, 5.4], "r²SCAN+rVV10": [0.17, 1.14, 0.8, 3.0, 4.5], "optB88-vdW": [-0.21, 0.98, 2.5, 4.4, 5.7], "RPBE": [-0.72, 0.95, 2.9, 4.7, 6.0], "bonds_at_the_saddle": "O–C 1.96 Å", "log10_prefactor": 13.0}, {"step": "CO2* → CO2(g)", "times": "9", "rev-vdW-DF2": [0.17, 0.17, 12.3, 12.5, 12.6], "r²SCAN+rVV10": [0.26, 0.26, 11.4, 11.7, 11.9], "optB88-vdW": [0.23, 0.23, 11.7, 12.0, 12.2], "RPBE": [-0.1, 0.0, 13.0, 13.1, 13.1], "log10_prefactor": 14.0}, {"step": "H* + O* → OH*", "times": "9", "rev-vdW-DF2": [0.03, 1.01, 2.4, 4.3, 5.7], "r²SCAN+rVV10": [0.15, 1.2, 0.3, 2.6, 4.2], "optB88-vdW": [-0.04, 0.97, 2.8, 4.7, 6.0], "RPBE": [-0.11, 0.94, 3.2, 5.0, 6.2], "bonds_at_the_saddle": "O–H 1.64 Å", "log10_prefactor": 13.2}, {"step": "OH* + C* → COH*", "times": "4", "rev-vdW-DF2": [-1.29, 0.71, 5.7, 7.0, 7.9], "r²SCAN+rVV10": [-1.1, 0.84, 4.3, 5.8, 6.9], "optB88-vdW": [-1.31, 0.71, 5.7, 7.0, 8.0], "RPBE": [-1.55, 0.61, 6.8, 7.9, 8.7], "bonds_at_the_saddle": "C–O 2.21 Å", "log10_prefactor": 13.3}, {"step": "COH* → CO* + H*", "times": "4", "rev-vdW-DF2": [-0.48, 0.95, 4.2, 5.7, 6.8], "r²SCAN+rVV10": [-0.52, 1.0, 3.7, 5.3, 6.4], "optB88-vdW": [-0.47, 0.98, 3.9, 5.5, 6.6], "RPBE": [-0.48, 1.01, 3.6, 5.2, 6.4], "bonds_at_the_saddle": "O–H 1.31 Å", "log10_prefactor": 14.1}, {"step": "2 OH* → H2O* + O*", "times": "5/2", "rev-vdW-DF2": [-0.62, 0.0, 13.0, 13.1, 13.1], "r²SCAN+rVV10": [-0.6, 0.0, 13.0, 13.1, 13.1], "optB88-vdW": [-0.62, 0.0, 13.0, 13.1, 13.1], "RPBE": [-0.71, 0.0, 13.0, 13.1, 13.1], "bonds_at_the_saddle": "O–H 1.18 Å, H–O 1.24 Å", "log10_prefactor": 13.1}, {"step": "H2O* → H2O(g)", "times": "5/2", "rev-vdW-DF2": [0.4, 0.4, 11.0, 11.5, 11.9], "r²SCAN+rVV10": [0.54, 0.54, 9.5, 10.3, 10.8], "optB88-vdW": [0.41, 0.41, 10.9, 11.5, 11.8], "RPBE": [-0.01, 0.0, 13.0, 13.1, 13.1], "log10_prefactor": 15.1}]}]}, "competing_reactions": {"fastest_steps_of_each_reactant_and_ligand": {"Pt(MeCp)(CH3)3*": [{"step": "Pt(MeCp)(CH3)3* → Pt(CH3)3* + (MeCp)*", "values": "as above"}, {"step": "Pt(MeCp)(CH3)3* + H* → Pt(CH3)3* + MeCpH*", "note": "Its top isn't a converged saddle, but is held where a learned potential's was.", "rev-vdW-DF2": [-2.1, 5.7, 7.1, 8.0], "r²SCAN+rVV10": [-2.27, 0.72, 6.2, 7.4, 8.3], "optB88-vdW": [-2.15, 0.8, 5.3, 6.7, 7.7], "RPBE": [-1.64, 1.05, 2.6, 4.5, 5.8], "log10_prefactor": 13.8}, {"step": "Pt(MeCp)(CH3)3* → Pt(cyclo[C(CH2)CHCHCHCH])(CH3)3* + H*", "rev-vdW-DF2": [-1.36, 0.82, 5.7, 7.0, 8.0], "r²SCAN+rVV10": [-1.67, 0.84, 5.5, 6.9, 7.9], "optB88-vdW": [-1.22, 0.84, 5.5, 6.9, 7.8], "RPBE": [-0.23, 0.97, 4.1, 5.7, 6.9], "bonds_at_the_saddle": "C–H 1.68 Å", "log10_prefactor": 14.3}, {"step": "Pt(MeCp)(CH3)3* → Pt(MeCp)(CH3)3(g)", "rev-vdW-DF2": [1.46, 1.46, 3.3, 6.0, 7.8], "r²SCAN+rVV10": [1.87, 1.87, -0.9, 2.5, 4.8], "optB88-vdW": [1.49, 1.49, 3.1, 5.8, 7.6], "RPBE": [-0.25, 0.0, 13.0, 13.1, 13.1], "log10_prefactor": 18.9}], "O2*": [{"step": "O2* → 2 O*", "values": "as above"}, {"step": "O2* → O2(g)", "rev-vdW-DF2": [0.86, 0.86, 8.1, 9.6, 10.6], "r²SCAN+rVV10": [0.94, 0.94, 7.3, 8.9, 10.1], "optB88-vdW": [0.85, 0.85, 8.3, 9.8, 10.8], "RPBE": [0.02, 0.02, 13.0, 13.1, 13.1], "log10_prefactor": 17.2}], "CH3OH*": [{"step": "CH3OH* → CH3OH(g)", "rev-vdW-DF2": [0.57, 0.57, 10.5, 11.4, 11.9], "r²SCAN+rVV10": [0.74, 0.74, 8.7, 9.9, 10.7], "optB88-vdW": [0.61, 0.61, 10.1, 11.1, 11.7], "RPBE": [-0.06, 0.0, 13.0, 13.1, 13.1], "log10_prefactor": 16.4}, {"step": "CH3OH* → CH2OH* + H*", "rev-vdW-DF2": [-0.27, 7.4, 8.4, 9.0], "r²SCAN+rVV10": [-0.37, 0.63, 7.5, 8.4, 9.1], "optB88-vdW": [-0.17, 0.73, 6.4, 7.5, 8.3], "RPBE": [-0.14, 0.71, 6.6, 7.7, 8.4], "bonds_at_the_saddle": "C–H 1.53 Å", "log10_prefactor": 13.9}, {"step": "CH3OH* → CH3O* + H*", "rev-vdW-DF2": [0.49, 0.8, 5.3, 6.4, 7.3], "r²SCAN+rVV10": [0.28, 0.82, 5.1, 6.3, 7.2], "optB88-vdW": [0.59, 0.83, 4.9, 6.2, 7.0], "RPBE": [0.85, 0.94, 3.8, 5.3, 6.3], "bonds_at_the_saddle": "O–H 1.64 Å", "log10_prefactor": 13.5}], "CH3*": [{"step": "CH3* → CH2* + H*", "values": "as above"}, {"step": "CH3* + O* → CH2* + OH*", "rev-vdW-DF2": [0.12, 1.46, -2.0, 0.5, 2.2], "r²SCAN+rVV10": [0.13, 1.6, -3.4, -0.7, 1.2], "optB88-vdW": [0.19, 1.54, -2.8, -0.2, 1.6], "RPBE": [0.17, 1.55, -2.8, -0.2, 1.6], "bonds_at_the_saddle": "C–H 1.36 Å, H–O 1.22 Å", "log10_prefactor": 13.3}, {"step": "CH3* → CH3(g)", "rev-vdW-DF2": [2.28, 2.28, -7.2, -3.2, -0.5], "r²SCAN+rVV10": [2.24, 2.24, -6.8, -2.9, -0.2], "optB88-vdW": [2.25, 2.25, -6.9, -3.0, -0.3], "RPBE": [1.75, 1.75, -1.6, 1.4, 3.5], "log10_prefactor": 16.8}], "(MeCp)*": [{"step": "(MeCp)* → cyclo[C(CH2)CHCHCHCH]* + H*", "values": "as above"}, {"step": "(MeCp)* + O* → cyclo[C(CH2)CHCHCHCH]* + OH*", "rev-vdW-DF2": [-0.3, 0.87, 4.9, 6.3, 7.2], "r²SCAN+rVV10": [-0.32, 0.95, 4.0, 5.5, 6.6], "optB88-vdW": [-0.28, 0.87, 4.9, 6.2, 7.2], "RPBE": [-0.22, 0.89, 4.6, 6.0, 7.0], "bonds_at_the_saddle": "C–H 1.40 Å, H–O 1.18 Å", "log10_prefactor": 13.9}]}, "the_precursor_alone": {"about": "One dose and purge of the precursor on the clean face at 400 °C, in rev-vdW-DF2's simulation.", "gases_given_off_less_taken_up_per_nm2": {"H2(g)": 12, "Pt(MeCp)(CH3)3(g)": -2.4, "CH4(g)": 0.35, "cyclo[C(CH2)CHCHCHCH](g)": 0.07}, "left_on_each_nm2": {"CCHCHCHC*": 3.4, "CCHCHC*": 1.1}, "one_of_its_routes": "Pt(MeCp)(CH3)3(g) → Pt(s) + CCHCHCHC* + CCHCHC* + 11/2 H2(g)", "steps": [{"step": "Pt(MeCp)(CH3)3(g) → Pt(MeCp)(CH3)3*", "values": "as above"}, {"step": "Pt(MeCp)(CH3)3* → Pt(CH3)3* + (MeCp)*", "values": "as above"}, {"step": "(MeCp)* → cyclo[C(CH2)CHCHCHCH]* + H*", "values": "as above"}, {"step": "cyclo[C(CH2)CHCHCHCH]* → cyclo[C(CH2)CCHCHCH]* + H*", "values": "as above"}, {"step": "cyclo[C(CH2)CCHCHCH]* → cyclo[C(CH)CCHCHCH]* + H*", "values": "as above"}, {"step": "cyclo[C(CH)CCHCHCH]* → CHCCHCHCHC*", "values": "as above"}, {"step": "CHCCHCHCHC* → CCHCHCHC* + CH*", "values": "as above"}, {"step": "Pt(CH3)3* → Pt(CH3)2* + CH3*", "values": "as above"}, {"step": "Pt(CH3)2* → Pt(CH3)* + CH3*", "values": "as above"}, {"step": "Pt(CH3)* → Pt* + CH3*", "values": "as above"}, {"step": "CH3* → CH2* + H*", "times": "3", "values": "as above"}, {"step": "CH2* → CH* + H*", "times": "3", "values": "as above"}, {"step": "CH* → C* + H*", "times": "3", "values": "as above"}, {"step": "CH* + C* → CHC*", "rev-vdW-DF2": [0.85, 1.52, -3.2, -0.4, 1.6], "r²SCAN+rVV10": [1.0, 1.57, -3.8, -0.9, 1.2], "optB88-vdW": [0.84, 1.59, -4.0, -1.1, 1.0], "RPBE": [0.84, 1.65, -4.6, -1.5, 0.6], "bonds_at_the_saddle": "C–C 1.52 Å", "log10_prefactor": 13.0}, {"step": "CHC* + H* → C2H2*", "rev-vdW-DF2": [-0.66, 5.6, 6.9, 7.7], "r²SCAN+rVV10": [-0.5, 0.74, 4.6, 6.0, 7.0], "optB88-vdW": [-0.78, 0.61, 5.9, 7.1, 8.0], "RPBE": [-0.79, 0.6, 6.1, 7.2, 8.0], "bonds_at_the_saddle": "C–H 1.58 Å", "log10_prefactor": 12.5}, {"step": "C2H2* + C* → CHCHC*", "values": "as above"}, {"step": "CHCHC* + C* → CCHCHC*", "values": "as above"}, {"step": "2 H* → H2*, with no saddle by assumption", "times": "11/2", "values": "as above"}, {"step": "H2* → H2(g)", "times": "11/2", "values": "as above"}, {"step": "Pt* → Pt(s)", "values": "as above"}]}, "by_thermodynamics": {"about": "Each reactant's most favourable overall reaction by itself or with the film, whatever its rate, among the calculated solids and this network's gases, by rev-vdW-DF2's free energy at 300 °C.", "Pt(MeCp)(CH3)3": {"reaction": "Pt(MeCp)(CH3)3(g) → Pt(s) + 5 C(s) + 4 CH4(g)", "electronic energy, and free energy at 200, 300 and 400 °C with each gas at 1 bar, in eV": {"rev-vdW-DF2": [-4.86, -6.52, -6.84, -7.13], "r²SCAN+rVV10": [-4.99, -6.66, -6.97, -7.27], "optB88-vdW": [-4.93, -6.59, -6.9, -7.2], "RPBE": [-4.33, -6.0, -6.31, -6.61]}, "agreement": "The functionals agree on the sign at 300 °C, where they differ by up to 0.66 eV, or 10% of its mean size."}, "O2": {"reaction": "3/2 Pt(s) + O2(g) → 1/2 Pt3O4(s)", "electronic energy, and free energy at 200, 300 and 400 °C with each gas at 1 bar, in eV": {"rev-vdW-DF2": [-1.89, -0.94, -0.57], "r²SCAN+rVV10": [-2.03, -1.09, -0.9, -0.72], "optB88-vdW": [-2.13, -1.19, -1.0, -0.82], "RPBE": [-1.02, -0.08, 0.11, 0.29]}}, "CH3OH": {"reaction": "CH3OH(g) → 1/4 CO2(g) + 3/4 CH4(g) + 1/2 H2O(g)", "electronic energy, and free energy at 200, 300 and 400 °C with each gas at 1 bar, in eV": {"rev-vdW-DF2": [-0.68, -0.99, -1.04, -1.09], "r²SCAN+rVV10": [-0.7, -1.01, -1.06, -1.11], "optB88-vdW": [-0.68, -0.99, -1.04, -1.1], "RPBE": [-0.78, -1.09, -1.15, -1.2]}, "agreement": "The functionals agree on the sign at 300 °C, where they differ by up to 0.11 eV, or 10% of its mean size."}}, "decomposition_in_the_gas": {"method": "Single points in Gaussian bases in our DFT code, on PBE0-D3(BJ) structures, for the single steps that a search with the learned potential OrbMol-v2 found likeliest. Saddles have transition-state theory's rates, and bonds that break without one a ceiling, from rejoining at every collision. The rates are for 10 Pa of the vapour in 100 Pa of N2, and are forward ones alone, so less is lost where the products rejoin. Surfaces, chains and routes of several steps aren't counted, and can be far faster. Against 5 measured rates of silanes' and aluminium alkyls' eliminations at high pressure, the rates were off by a mean factor of 18.1 in ωB97M-V, 19.8 in PBE0-D3(BJ) and 86.0 in r²SCAN-D4. As free-energy barriers, in ωB97M-V, 8 differences between them of over 0.2 eV (0.68 on average) were 29% off, and 100% had the right sign. So ωB97M-V missed our pass mark (tenfold, with differences under 50% off and 85% right in sign). No transition metal's rate was checked, nor the slowing at low pressure. These rates aren't in the simulation.", "Pt(MeCp)(CH3)3": {"fastest_at_400_°C": "Pt(MeCp)(CH3)3 → Pt(MeCp)(CH3)2 + CH3", "doubts": ["The total lacks Pt(MeCp)(CH3)3 → Pt(MeCp)(CH2)(CH3) + CH4, which has no rate but may be faster."], "log10 of a ceiling on the calculated channels' forward rate per second at 200, 300 and 400 °C": {"ωB97M-V": [-5.0, -0.8, 2.1], "PBE0-D3(BJ)": [-4.4, -0.4, 2.5], "r²SCAN-D4": [-3.2, 0.7, 3.4], "ωB97M(2)": [-6.5, -2.1, 1.0], "CCSD(T)": [-6.0, -1.7, 1.4]}}, "O2": {"fastest_at_400_°C": "O2 → 2 O", "log10 of a ceiling on the calculated channels' forward rate per second at 200, 300 and 400 °C": {"ωB97M-V": [-48.3, -38.7, -32.0], "PBE0-D3(BJ)": [-49.1, -39.4, -32.5], "r²SCAN-D4": [-51.4, -41.2, -34.1], "ωB97M(2)": [-47.9, -38.4, -31.7], "CCSD(T)": [-45.8, -36.6, -30.2]}}, "CH3OH": {"fastest_at_400_°C": "CH3OH → CH3 + OH", "log10 of a ceiling on the calculated channels' forward rate per second at 200, 300 and 400 °C": {"ωB97M-V": [-27.2, -20.1, -15.0], "PBE0-D3(BJ)": [-26.3, -19.3, -14.4], "r²SCAN-D4": [-24.5, -17.9, -13.2], "ωB97M(2)": [-27.5, -20.3, -15.2], "CCSD(T)": [-26.8, -19.7, -14.8]}}}}, "simulated_growth": {"about": "Simulated every 25 °C. Growth is the metal's atoms a nm² in the last cycle, and counts from 0.15. It's unlimited, as in chemical vapour deposition, if it's over 30 or if a dose of the precursor by itself still deposits over a quarter as much after 200 to 1,900 s of it, on the shared steps, which lack any traps or routes that this cycle's add. That deposit may then still be changing, by tenfold or more. What one reactant deposits otherwise is named at about that share, and etching is a net loss of the metal. Such rates assume an endless supply of gas. Self-limited growth needn't be saturated, since the cycle may clear the residues that stop a reactant by itself. A window is where growth is self-limited, the metal's share of the deposit is within 9 at.% of the film's, the precursor doesn't go on depositing with its residues, and no foreign solid is named. One is named only if it's favoured at the end of every dose (in unlimited growth, of the precursor's), among the elements and the incomplete set of compounds, nearly all binary, that were calculated. The face also has to hold over one atom a nm² of each of its foreign elements, even if only in whole ligands, so a solid may be favoured within a window too. Of several, the one that gains most for each of its atoms is named, though another may be more stable. All four functionals put every checked deposition from a halide, a carbonyl or RuO4 too far uphill, by about half of its enthalpy's mean size, so a lack of growth, or etching, may be false even where they agree.", "doubt": "Its outcome depends on steps whose tops weren't found. The precursor's carbon has no sink in the model's main runs, so any that stays shuts the face, and limits the growth by assumption. A lack of deposition by the precursor alone, or a window's upper end, is therefore no sign that it's stable. In the other limit, if its carbon can also become graphite with no barrier, which may be too easy, the precursor alone first goes on depositing at 425 °C in rev-vdW-DF2. Only bare C atoms and chains become graphite, so any other fragments can jam the face, and delay that by over 100 K. PtO2 leaves as fast as its vapour pressure in the model allows at 450 to 500 °C in optB88-vdW. That rate is an upper bound, and the pressure can be several powers of ten off, so any etching, onset or end of growth there is unsure. Up to 400 °C the film is etched as PtO2 in only some functionals (300 to 400 °C in RPBE), so that may be their error. At 300 °C that gas's vapour pressure is about 1e-11 Pa in rev-vdW-DF2, 1e-18 Pa in r²SCAN+rVV10, 1e-12 Pa in optB88-vdW and 1e2 Pa in RPBE.", "rev-vdW-DF2": {"outcomes": {"50 to 175 °C": "no growth of Pt, with solid C favoured", "200 to 225 °C": "self-limited growth, with solid C favoured", "250 to 600 °C": "self-limited growth", "625 °C": "no growth of Pt", "650 °C": "etching"}, "°C": [100, 150, 200, 250, 300, 350, 400], "Pt in a cycle": [0.011, 0.021, 0.49, 1.9, 2.4, 2.4, 2.4], "Pt from the precursor alone, with no sink for its carbon": [0, 0.0052, 0, 0, 0, 0, 0], "Pt from the precursor alone, if its residues can form solids, and its carbon graphite, with no barrier": [0.006, 0.0087, 0, 0, 0, 0, 0.029], "still_changing_in_the_last_cycle": "125 °C", "earlier_cycles_that_did_grow_where_the_last_doesn't,_if_ten_or_more": {"175 °C": 18}, "C left in broken ligands by its first dose": [10, 10, 12, 17, 20, 20, 21], "at_175_°C_where_the_cycles_give_no_growth": {"left_on_each_nm2": {"CCHCHCHC*": 3.3, "CO*": 0.57, "CCHCHC*": 0.26, "CH*": 0.26}, "most_limiting_step": "CCHCHCHC* + O* → CCHCHCHCO*, in the dose and purge of O2. Its barrier on the bare face is 1.66 eV. Made ten times faster both ways, it raises the growth a few cycles later from 0.14 to 0.34, the most of 68 tried that pile up no residue. Over the last 20 of 200 more cycles the mean growth is 0.38 with that haste, and 0.14 without."}}, "r²SCAN+rVV10": {"outcomes": {"50 to 250 °C": "no growth of Pt, with solid C favoured", "275 to 325 °C": "self-limited growth, with solid C favoured", "350 to 650 °C": "self-limited growth"}, "°C": [100, 150, 200, 250, 300, 350, 400], "Pt in a cycle": [0.0069, 0, 0, 0.1, 0.74, 2.3, 2.3], "Pt from the precursor alone, with no sink for its carbon": [0, 0, 0, 0, 0, 0, 0], "Pt from the precursor alone, if its residues can form solids, and its carbon graphite, with no barrier": [0.011, 0.0058, 0, 0, 0, 0, 0], "C left in broken ligands by its first dose": [11, 11, 13, 16, 20, 20, 20], "at_250_°C_where_the_cycles_give_no_growth": {"left_on_each_nm2": {"CCHCHC*": 3.4, "CCHCHCHC*": 0.8, "C*": 0.12, "CO*": 0.076}, "most_limiting_step": "CCHCHC* + O* → CCHCHCO*, in the dose and purge of O2. Its barrier on the bare face is 2.03 eV. Made ten times faster both ways, it raises the growth a few cycles later from 0.1 to 0.29, the most of 61 tried that pile up no residue. Over the last 20 of 200 more cycles the mean growth is 0.25 with that haste, and 0.1 without."}}, "optB88-vdW": {"outcomes": {"50 to 150 °C": "no growth of Pt, with solid C favoured", "175 to 225 °C": "self-limited growth, with solid C favoured", "250 to 575 °C": "self-limited growth", "600 to 650 °C": "etching"}, "°C": [100, 150, 200, 250, 300, 350, 400], "Pt in a cycle": [0.0076, 0.046, 0.91, 3.1, 4.9, 3.9, 3.3], "Pt from the precursor alone, with no sink for its carbon": [0.0076, 0.014, 0, 0, 0, 0, 0], "Pt from the precursor alone, if its residues can form solids, and its carbon graphite, with no barrier": [0.0076, 0.015, 0.0089, 0.044, 0.026, 0.029, 1.4], "still_changing_in_the_last_cycle": "100 °C", "C left in broken ligands by its first dose": [10, 11, 13, 14, 20, 21, 22], "at_150_°C_where_the_cycles_give_no_growth": {"left_on_each_nm2": {"CCHCHCHC*": 4.1, "CH*": 0.17, "CO*": 0.13}, "most_limiting_step": "CCHCHCHC* + O* → CCHCHCHCO*, in the dose and purge of O2. Its barrier on the bare face is 1.63 eV. Made ten times faster both ways, it raises the growth a few cycles later from 0.046 to 0.13, the most of 66 tried that pile up no residue. Over the last 20 of 200 more cycles the mean growth is 0.17 with that haste, and 0.046 without."}}, "RPBE": {"outcomes": {"50 to 275 °C": "no growth of Pt", "300 to 650 °C": "etching"}, "°C": [100, 150, 200, 250, 300, 350, 400], "Pt in a cycle": [0, 0, 0, -0.037, -0.25, -1.1, -3.1], "Pt from the precursor alone, with no sink for its carbon": [0, 0, 0, 0, 0, 0, 0], "Pt from the precursor alone, if its residues can form solids, and its carbon graphite, with no barrier": [0, 0, 0, 0, 0, 0, 0], "C left in broken ligands by its first dose": [0, 0, 0, 0, 0, 0, 0], "at_275_°C_where_the_cycles_give_no_growth": {"left_on_each_nm2": {"O*": 2.3}}}, "rev-vdW-DF2, if every adsorbate crowds every other": {"50 to 225 °C": "no growth of Pt, with solid C favoured", "250 to 275 °C": "self-limited growth, with solid C favoured", "300 to 625 °C": "self-limited growth", "650 °C": "etching"}}, "one_simulated_cycle": {"about": "Cycle 3 of rev-vdW-DF2's simulation at 325 °C, on each nm². Only the largest amounts are given.", "doses": [{"dose": "Pt(MeCp)(CH3)3", "gases_given_off_less_taken_up": {"H2(g)": 12, "Pt(MeCp)(CH3)3(g)": -2.4, "CH4(g)": 0.71, "cyclo[C(CH2)CHCHCHCH](g)": 0.029}, "left_after_its_purge": {"CCHCHCHC*": 2.6, "CCHCHC*": 1.8}}, {"dose": "O2", "gases_given_off_less_taken_up": {"O2(g)": -26, "CO2(g)": 20, "H2O(g)": 5.7}, "left_after_its_purge": {"O*": 4.5}}, {"dose": "CH3OH", "gases_given_off_less_taken_up": {"H2(g)": 8800, "CH3OH(g)": -4400, "CO(g)": 4400, "HCHO(g)": 57, "CO2(g)": 2.6, "H2O(g)": 1.9}, "left_after_its_purge": {}}]}, "simulated_window_up_to_400_°C": {"rev-vdW-DF2": "250 to 400 °C", "r²SCAN+rVV10": "350 to 400 °C", "optB88-vdW": "250 to 400 °C", "RPBE": "none", "agreement": "The functionals disagree on whether there is one.", "rev-vdW-DF2, if every adsorbate crowds every other": "300 to 400 °C", "rev-vdW-DF2, if the steps whose tops weren't found have no barrier": "none", "what the precursor's own deposition leaves of each window if its carbon can also become graphite with no barrier": {"rev-vdW-DF2": "250 to 400 °C", "r²SCAN+rVV10": "350 to 400 °C", "optB88-vdW": "250 to 375 °C"}, "caveat": "Within rev-vdW-DF2's window, a long dose of the precursor by itself favours solid C. It might go on decomposing on that solid, which the model can't show, so a real window may end far lower.", "solids_within_a_cycle": "At 325 °C rev-vdW-DF2 favours solid C after Pt(MeCp)(CH3)3, by 0.99 eV an atom; and Pt3O4 after O2, by 0.10 eV an atom; and C after CH3OH, by 0.09 eV an atom. The model keeps such atoms on top, for another dose to remove, so a real film may be less pure, or that solid.", "self-limited growth, without the window's other conditions": {"rev-vdW-DF2": "200 to 400 °C", "r²SCAN+rVV10": "275 to 400 °C", "optB88-vdW": "175 to 400 °C", "RPBE": "none"}}}